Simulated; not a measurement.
{"formula": "La3Se4", "space_group": "I-43d", "property": "surface energy and work function", "of": {"face": "(2 1 1)", "terminations": ["Se, with Se at 0.56 Å and La at 1.02 Å beneath it as cut", "Se, with La at 1.11 Å beneath it as cut"]}, "method": {"name": "r²SCAN+rVV10 on a slab", "program": "dft", "known_error": "In our r²SCAN tests, work functions were 0.2 eV too low on average and up to 0.7 (37 faces of 16 crystals), and five elements' mean surface energies within 21% of measurement; compounds' are untested."}, "notes": ["The surface stress is rough: in our test on one face of a metal, it went from 0.8 to 1.9 N/m with the mesh and the thickness.", "The cut parts a slightly buckled plane of atoms, and a face that ends in the whole plane can have very different values.", "The cut breaks 19.9 La–Se (3.06 to 3.22 Å) bonds per nm², for the two new faces together.", "The slab's two sides differ, so its energy and stress are their means, and any pair of numbers is in the order of the terminations.", "The slab is bare and stoichiometric. A learned potential (PET-OMat) chose its cut and starting positions, from which r²SCAN+rVV10 relaxed it, with its middle held. A reconstruction may have been missed, and no other thickness was tried."], "values": {"mean_surface_energy_J_per_m2": 0.8, "work_function_eV": [3.86, 3.12], "mean_tensile_surface_stress_averaged_over_directions_N_per_m": 0.7, "outer_atoms_move_out_from_slab_middle_A": [{"Se": -0.14}, {"Se": -0.13}]}, "structure": {"cell": {"a": 9.057}, "sites": [["La", "12a", 0.375, 0, 0.25], ["Se", "16c", 0.0752, 0.0752, 0.0752]], "relaxed_in": "r²SCAN+rVV10", "starting_structure": "a measured one from the Crystallography Open Database", "slab": {"atoms": 42, "thickness_A": 11.1, "surface_cell": {"a": 7.84, "b": 12.81, "gamma": 90.0}}}, "ground_state": {"method": "r²SCAN+rVV10", "program": "dft", "energy_above_hull_meV_per_atom": 6, "magnetic_order": "none"}, "notes_on_the_results": {"notes": ["Another cut of this face gives 0.84 J/m², as the mean of its two sides."]}, "run_times": {"this_property": ["The learned potential PET-OMat, first guess at the structure, which DFT may not use (14 atoms): 7 s on 4 vCPUs (Intel Xeon).", "The learned potential PET-OMat, screening and relaxations of candidate slabs, 3 runs (at most 112 atoms): from 54 s (1 face) to 3.4 min (9 faces) on 16 vCPUs (AMD EPYC), summing to 5.8 min.", "r²SCAN+rVV10 relaxation in a fixed cell, 8 runs (cell with vacuum): from 67 s (28 atoms, 25 k-points, 5 steps) to 3.4 min (56 atoms, 15 k-points, 6 steps) on 16 vCPUs (AMD EPYC), summing to 16 min.", "r²SCAN+rVV10 single point, 12 runs: from 57 s (14 atoms, 540 k-points) to 4.1 min (56 atoms, 28 k-points, cell with vacuum) on 16 vCPUs, summing to 24 min.", "Together these used 12 vCPU-hours.", "These runs were for 8 cuts of its faces together."]}}